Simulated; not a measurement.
{"property": "adsorption energy", "adsorbate": "EtSH", "adsorbate_name": "ethanethiol", "adsorbate_formula": "C2H6S", "surface": "bare Ru(10-10)", "definition": "The energy of the slab with one adsorbate, less those of the relaxed clean slab and the free adsorbate, so that a negative one means binding. It has no zero-point, thermal or spin–orbit term.", "method": "Plane-wave PAW DFT, with a dipole correction and Gaussian smearing of 0.2 eV, extrapolated to none. r²SCAN+rVV10 relaxed the slabs at a cutoff of 570 eV with a Γ-centred 3×3 mesh. rev-vdW-DF2 and vdW-DF2 each relaxed the lowest structure and its references again, with no search of its own (so a looser form may be lower in it) and with the slab scaled to its own lattice, at 510 eV (570 for vdW-DF2). The free adsorbate is in a box, at Γ with 0.01 eV of smearing, relaxed from a conformer that the learned potential OrbMol chose. The DFT code's cutoffs are the middle of a smooth edge, and its single points have its search for lower electronic states. The slab's runs have no spin, though r²SCAN+rVV10 would lower the clean one's free energy at this smearing by 0.22 eV by making it magnetic, which is probably an artefact.", "slab": "The slab was cut from the bulk crystal, with 8 atomic layers. The lowest 4 are held at the bulk's places. Its cell has 64 Ru, and one adsorbate on one side, which is 1.09 per nm².", "search": "The learned potential PET-MAD with D3 and another learned potential proposed poses from 240 starts and 48 further moves. DFT took a few steps in 13 trials, and went on to relax 6. The search was for the whole molecule, and didn't look for its reactions, whose products may lie much lower. Starts were put in contact, so a barrier may lie between the gas and a structure here.", "known_errors": "Against 16 measured energies of NH₃ and small organic molecules on Cu, Ag, Au and Pt, r²SCAN+rVV10 failed our check. It missed them by 0.22 eV on average (31% of their mean), always binding too strongly, and changes between like cases by 0.22 eV (42%). The other methods' errors in the energies were 11% in rev-vdW-DF2, 34% in vdW-DF2 and 55% in RPBE (4 cases). Against the RPA on its own structures, on Cu, Ru, Mo and TiN, r²SCAN+rVV10 bound molecules more strongly by 0.42 eV on average (44%, in 38 cases), and atoms and radicals by 0.45 eV (12%, in 17). rev-vdW-DF2 did so by 21% and 13%. In 70 random cases, two searches that were at least as thorough as this one differed by over 0.05 eV in five (by up to 1.2 eV, or about 50%), and in a sixth only one of them found a minimum with the molecule whole. So a lower structure is missed in a few per cent or more. In 25 cases, 1.3 to 2 times the area moved the energy by 0.02 eV on average (1%), and 0.19 at most. On ten metallic faces two more held layers moved CO's and O's energies by 0.06 eV on average (2%), and by 0.13 at most.", "adsorption_energy_eV": {"r²SCAN+rVV10": -2.18, "rev-vdW-DF2": -1.96, "vdW-DF2": -1.21}, "agreement": "The 3 functionals agree on the sign. They span 0.97 eV, or 44% of r²SCAN+rVV10's value.", "lower_product_from_another_start": {"about": "So in r²SCAN+rVV10 the whole adsorbate is at best metastable. The barrier to this wasn't calculated and may be high, and other products may lie lower.", "binding": "It is split into C2H5S (bonded to the surface's Ru) and H (bonded to the surface's Ru). Within the adsorbate 1 S–H bond opened.", "energy_from_the_same_zero_eV": {"r²SCAN+rVV10": -3.18, "rev-vdW-DF2": -2.92, "vdW-DF2": -2.13}}, "log10_of_the_desorption_rate_per_s": {"about": "Only an estimate, which takes the binding energy for the barrier. Its prefactor of 1e16 per second is assumed, and could be off by two or three powers of ten. Each 0.1 eV of error in the energy is about another, and r²SCAN+rVV10 mostly binds too strongly, so the true rate is probably higher, and may lie outside the range. A reaction may come first.", "150 °C": {"r²SCAN+rVV10": -10, "range_over_the_functionals": [-10, 2]}, "300 °C": {"r²SCAN+rVV10": -3, "range_over_the_functionals": [-3, 5]}}, "in_r²SCAN+rVV10": {"geometry": {"about": "A bond here is a distance within 0.4 Å of the sum of two covalent radii, or 0.3 Å with H.", "binding": "Its S is bonded to 2 Ru of the surface.", "bonds_to_the_surface": {"adsorbate S (which had bonds to 1 C and 1 H) to surface Ru": {"ang": [2.3, 2.31], "bond_index_ICOBI": [0.43, 0.42]}}, "height_of_its_lowest_S_over_the_outermost_Ru_ang": 1.9, "its_most_changed_bonds_free_and_adsorbed_ang": {"S–H": [[1.343, 1.361]], "S–C": [[1.822, 1.832]]}, "angles_free_and_adsorbed_deg": {"at its bonded S": [[96.6], [97.5]]}, "largest_move_in_the_slab_but_for_H_ang": {"Ru": 0.03}, "shortest_distance_to_its_periodic_images_ang": 6.58}, "parts_of_the_energy_eV": {"straining_the_slab": 0.05, "straining_the_adsorbate": 0.03, "joining_the_two_in_those_shapes": -2.26}, "rVV10's_term_within_the_whole_eV": -0.41, "bader_charges_e": {"net_on_the_adsorbate's_atoms": 0.02, "at_its_closest_bonds_before_and_after": {"adsorbate S (which had bonds to 1 C and 1 H)": [0.0, -0.07], "surface Ru": [-0.06, 0.03]}}, "dipole_of_the_free_adsorbate_debye": 1.72, "work_function_clean_and_covered_eV": [4.83, 3.77], "d_band_centre_of_the_clean_site_from_the_fermi_level_eV": {"Ru": -1.62}, "other_relaxed_structures": [{"binding": "Its S is bonded to 2 Ru of the surface.", "closest_bonds": ["adsorbate S (which had bonds to 1 C and 1 H) to surface Ru, 2.31 Å", "adsorbate S (which had bonds to 1 C and 1 H) to surface Ru, 2.31 Å"], "energy_from_the_same_zero_eV": -2.13}], "structure": {"about": "In Å, from the slab's nearest atom, with z along the outward normal.", "cell_ang": [[10.788, 0.0, 0.0], [-5.394, 8.504, 0.0], [0.0, 0.0, 29.0]], "adsorbate": ["C 0.18 1.63 3.61", "C -1.22 1.44 3.08", "S -1.32 0.06 1.88", "H 0.21 2.47 4.30", "H 0.53 0.74 4.14", "H 0.87 1.83 2.78", "H -1.96 1.23 3.86", "H -1.56 2.30 2.50", "H -1.26 -0.96 2.78"], "nearest_atoms_of_the_slab": ["Ru 0.00 0.00 0.00", "Ru -2.67 0.00 0.01", "Ru -1.33 2.16 -0.71", "Ru -2.68 4.25 -0.03", "Ru -1.34 -2.16 -0.71", "Ru 1.37 2.13 -0.70", "Ru 0.02 4.25 -0.03", "Ru 2.73 0.00 -0.02", "Ru -4.03 2.13 -0.70", "Ru -1.34 0.00 -2.23"]}}, "as_the_other_functionals_relaxed_it": {"rev-vdW-DF2": {"lattice_longer_by_percent": 0.5, "bond_from_its_S_to_Ru_ang": 2.32}, "vdW-DF2": {"lattice_longer_by_percent": 3.6, "bond_from_its_S_to_Ru_ang": 2.42}}, "orbital_levels_from_the_vacuum_eV": {"about": "An empty level within 1.2 eV of the vacuum is left out.", "r²SCAN+rVV10": {"free_adsorbate": {"highest_filled": -5.78}}}, "runs_below": "They are those on the slab with its adsorbate, and any that ran out of memory. The references' had like inputs, and are left out with their warnings. The first steps were stopped after six on purpose, which the DFT code can call a failure.", "run_times": ["relaxations with a learned potential, and not DFT (73 atoms): 25 s on one shared H100.", "search for poses with the learned potential PET-MAD-S 1.6.0 and D3 (73 atoms): 1,200 s on 16 vCPUs (Intel Xeon).", "r²SCAN+rVV10 first steps from several poses in the DFT code, 4 runs (73 atoms): 1,121 to 1,884 s each on 8 vCPUs (AMD EPYC, Intel Xeon).", "r²SCAN+rVV10 relaxation, 5 runs (73 atoms): 550 to 1,205 s each on 8 vCPUs (AMD EPYC, Intel Xeon).", "run in the DFT code that needed more memory: 456 s on 8 vCPUs (AMD EPYC).", "r²SCAN+rVV10 single point (73 atoms): 422 s on 16 vCPUs (AMD EPYC).", "r²SCAN+rVV10 single point, 2 runs (73 atoms): 367 to 450 s each on 8 vCPUs (AMD EPYC).", "rev-vdW-DF2 relaxation, 2 runs (73 atoms): 424 to 561 s each on 8 vCPUs (AMD EPYC).", "rev-vdW-DF2 single point, 2 runs (73 atoms): 97 to 182 s each on 8 vCPUs (AMD EPYC, Intel Xeon).", "vdW-DF2 relaxation, 2 runs (73 atoms): 405 to 1,277 s each on 8 vCPUs (AMD EPYC, Intel Xeon).", "vdW-DF2 single point, 2 runs (73 atoms): 187 to 366 s each on 8 vCPUs (Intel Xeon)."]}